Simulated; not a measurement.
{"formula": "Co2NbGa", "space_group": "Fm-3m", "property": "magnetic moments under pressure", "method": {"name": "r²SCAN, from cells of slightly less and more volume with the shape and atoms relaxed, at 0 K", "program": "dft", "known_error": "In our tests of r²SCAN on three strongly magnetic metals, the net moment's fall with pressure was within 12% of the measured one in two of them, but three times too small in YFe₂, and in 29 crystals whose d ln m/d ln V was 1 or more, another meta-GGA found no magnetic order in half, and typically differed by a factor of two in the rest."}, "notes": ["The remaining notes are on the crystal's structure and ground state.", "r²SCAN can give a metal moments that are too large, or that the real one lacks, and can choose the wrong order."], "values": {"log_moment_slope_with_log_volume": 1.22, "hydrostatic_bulk_modulus_GPa": 205}, "structure": {"cell": {"a": 5.924}, "sites": [["Co", "8c", 0.25, 0.25, 0.25], ["Nb", "4a", 0, 0, 0], ["Ga", "4b", 0.5, 0.5, 0.5]], "relaxed_in": "r²SCAN", "starting_structure": "a measured one from the Crystallography Open Database"}, "ground_state": {"method": "r²SCAN", "program": "dft", "energy_above_hull_meV_per_atom": 0, "magnetic_order": "ferromagnetic"}, "notes_on_the_results": {"notes": ["With 2% less and more volume (steps of 0.02 in ln V), and the shape and atoms relaxed, in the same magnetic order, the pressure changes by +4.29 and −3.92 GPa, which is a bulk modulus of 205 GPa.", "The integral of the spin density's size, which is 0.68 μB per atom, changes by −2.38% when squeezed and by +2.50% when stretched, so d ln m/d ln V is 1.22. The net moment doesn't change."]}, "run_times": {"this_property": ["r²SCAN relaxation in a fixed cell, 3 runs (4 atoms, 16×16×16 k-mesh, spin-polarised, 1 step): 7 to 16 s each on 16 vCPUs, summing to 31 s."]}}